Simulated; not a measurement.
{"material": "amorphous Y₀.₈Ta₀.₂O₁.₇ on 4H-SiC", "family": "amorphous insulators on GaN and silicon carbide", "design": {"channel": "4H-SiC", "host": "Y", "guest": "Ta", "share": 0.2, "nitrogen": 0}, "what": "one periodic stack of amorphous Y₀.₈Ta₀.₂O₁.₇ and 4H-SiC(0001), with two interfaces", "formula": "Ta7Y27C120H24O70Si120", "method": "Quenched from the melt with the learned potential PET-MAD, and partly relaxed in r²SCAN with the channel's inner planes held. The barriers use this stack's line-up, HSE06 edges for the channel, and dielectric-dependent PBE0 edges for the vibrating glass. The channel is two mirrored halves, whose backs are capped with hydrogen and face each other across a gap.", "check_against_measurements": {"summary": "Barriers for holes were compared with 18 photoemission values from three groups, mostly of simple oxides on GaN. A change of insulator within one group's values was 0.63 eV off, against 1.03 eV for predicting no change, but among the metal oxides alone it was hardly better than predicting no change. Barriers for electrons failed the same check (1.6 eV off, no better than no change), and oxynitrides, the interface's own dipole and the other properties are unchecked.", "properties": {"barrier for holes": {"bar": "missed, with an error in a change of 0.63 eV, where 0.5 was allowed and predicting no change gives 1.03", "least_change_taken_as_resolved": "0.65 eV"}}, "failed": {"barrier for electrons": "an error in a change of 1.63 eV, against a bar of 0.50 and 1.60 for predicting no change"}}, "known_limit": "Against 12 measured cases on GaN and SiC, ten of this method's conduction edges were within about 0.8 eV, as often high as low. MgO's was about 3 eV too low, and that of an oxide of Al and Ti 1.5 eV too high. So a change in the barrier for electrons between insulators was no better than predicting none.", "caveats": ["By our own rule, a cell is partly crystallised if its cations' strongest Bragg peak is over half a perfect crystal's. Glassy ones have 0.15 to 0.4 of it, and some lie between.", "The hybrid's gaps of these glasses can miss those of real films by about 2 eV either way. Silica's is 9.9 eV against a measured 8.9 (Afanas'ev and Stesmans, 2000), and MgO's barriers on GaN are 2.3 eV for holes and 0.1 for electrons, against a measured 1.2 and 2.8 (Supardan and colleagues, 2019)."], "quench_ps": 13.8, "partly_crystallised": false, "strongest_bragg_peak_of_the_cations": 0.41, "barriers_ev": {"electrons": -0.232, "holes": 2.93}, "r2scan_gap_at_one_k_point_ev": 2.358, "largest_force_left_ev_angstrom": 0.757, "structure_from_learned_potential": {"lattice_angstrom": [[9.228, 5.328, 0.0], [-9.228, 5.328, 0.0], [0.0, 0.0, 44.698]], "sites_fractional": [["Si", 0.996, 0.4997, 0.6139], ["Si", 0.1728, 0.8338, 0.6119], ["Si", 0.9979, 0.9973, 0.6142], ["Si", 0.165, 0.327, 0.6139], ["Si", 0.3221, 0.6515, 0.6119], ["Si", 0.3349, 0.1666, 0.6132], ["Si", 0.4947, 0.4971, 0.614], ["Si", 0.6552, 0.8305, 0.6139], ["Si", 0.5009, 0.0056, 0.6113], ["Si", 0.6639, 0.3372, 0.6144], ["Si", 0.8285, 0.668, 0.614], ["Si", 0.8305, 0.1649, 0.6158], ["C", 0.1622, 0.6623, 0.5983], ["C", 0.3341, 0.0016, 0.5979], ["C", 0.1641, 0.1619, 0.5994], ["C", 0.3292, 0.4924, 0.5982], ["C", 0.4902, 0.8294, 0.5995], ["C", 0.499, 0.3336, 0.599], ["C", 0.6623, 0.667, 0.5998], ["C", 0.8293, 0.9975, 0.6008], ["C", 0.6694, 0.1713, 0.5995], ["C", 0.8307, 0.5018, 0.6], ["C", 0.0003, 0.8321, 0.6002], ["C", 0.9975, 0.3314, 0.6008], ["Si", 0.1656, 0.6656, 0.5565], ["Si", 0.3335, 0.0005, 0.5563], ["Si", 0.1661, 0.1658, 0.5571], ["Si", 0.3326, 0.4983, 0.5566], ["Si", 0.4981, 0.8323, 0.5569], ["Si", 0.5, 0.3335, 0.5571], ["Si", 0.6659, 0.6667, 0.5573], ["Si", 0.8328, 0.9999, 0.5576], ["Si", 0.6678, 0.1682, 0.5571], ["Si", 0.8327, 0.5002, 0.5573], ["Si", 0.9999, 0.8332, 0.5572], ["Si", 0.9992, 0.3328, 0.5577], ["C", 0.1667, 0.5, 0.5428], ["C", 0.3333, 0.8333, 0.5428], ["C", 0.1667, 1.0, 0.5428], ["C", 0.3333, 0.3333, 0.5428], ["C", 0.5, 0.6667, 0.5428], ["C", 0.5, 0.1667, 0.5428], ["C", 0.6667, 0.5, 0.5428], ["C", 0.8333, 0.8333, 0.5428], ["C", 0.6667, 1.0, 0.5428], ["C", 0.8333, 0.3333, 0.5428], ["C", 0.0, 0.6667, 0.5428], ["C", 0.0, 0.1667, 0.5428], ["Si", 0.1667, 0.5, 0.5004], ["Si", 0.3333, 0.8333, 0.5004], ["Si", 0.1667, 1.0, 0.5004], ["Si", 0.3333, 0.3333, 0.5004], ["Si", 0.5, 0.6667, 0.5004], ["Si", 0.5, 0.1667, 0.5004], ["Si", 0.6667, 0.5, 0.5004], ["Si", 0.8333, 0.8333, 0.5004], ["Si", 0.6667, 1.0, 0.5004], ["Si", 0.8333, 0.3333, 0.5004], ["Si", 0.0, 0.6667, 0.5004], ["Si", 0.0, 0.1667, 0.5004], ["C", 0.1667, 0.6667, 0.4863], ["C", 0.3333, 0.0, 0.4863], ["C", 0.1667, 0.1667, 0.4863], ["C", 0.3333, 0.5, 0.4863], ["C", 0.5, 0.8333, 0.4863], ["C", 0.5, 0.3333, 0.4863], ["C", 0.6667, 0.6667, 0.4863], ["C", 0.8333, 0.0, 0.4863], ["C", 0.6667, 0.1667, 0.4863], ["C", 0.8333, 0.5, 0.4863], ["C", 0.0, 0.8333, 0.4863], ["C", 0.0, 0.3333, 0.4863], ["Si", 0.1667, 0.6667, 0.4441], ["Si", 0.3333, 0.0, 0.4441], ["Si", 0.1667, 0.1667, 0.4441], ["Si", 0.3333, 0.5, 0.4441], ["Si", 0.5, 0.8333, 0.4441], ["Si", 0.5, 0.3333, 0.4441], ["Si", 0.6667, 0.6667, 0.4441], ["Si", 0.8333, 0.0, 0.4441], ["Si", 0.6667, 0.1667, 0.4441], ["Si", 0.8333, 0.5, 0.4441], ["Si", 0.0, 0.8333, 0.4441], ["Si", 0.0, 0.3333, 0.4441], ["C", 1.0, 0.5, 0.4301], ["C", 0.1667, 0.8333, 0.4301], ["C", 0.0, 0.0, 0.4301], ["C", 0.1667, 0.3333, 0.4301], ["C", 0.3333, 0.6667, 0.4301], ["C", 0.3333, 0.1667, 0.4301], ["C", 0.5, 0.5, 0.4301], ["C", 0.6667, 0.8333, 0.4301], ["C", 0.5, 1.0, 0.4301], ["C", 0.6667, 0.3333, 0.4301], ["C", 0.8333, 0.6667, 0.4301], ["C", 0.8333, 0.1667, 0.4301], ["Si", 1.0, 0.5, 0.3878], ["Si", 0.1667, 0.8333, 0.3878], ["Si", 0.0, 0.0, 0.3878], ["Si", 0.1667, 0.3333, 0.3878], ["Si", 0.3333, 0.6667, 0.3878], ["Si", 0.3333, 0.1667, 0.3878], ["Si", 0.5, 0.5, 0.3878], ["Si", 0.6667, 0.8333, 0.3878], ["Si", 0.5, 1.0, 0.3878], ["Si", 0.6667, 0.3333, 0.3878], ["Si", 0.8333, 0.6667, 0.3878], ["Si", 0.8333, 0.1667, 0.3878], ["C", 0.1667, 0.6667, 0.3737], ["C", 0.3333, 0.0, 0.3737], ["C", 0.1667, 0.1667, 0.3737], ["C", 0.3333, 0.5, 0.3737], ["C", 0.5, 0.8333, 0.3737], ["C", 0.5, 0.3333, 0.3737], ["C", 0.6667, 0.6667, 0.3737], ["C", 0.8333, 0.0, 0.3737], ["C", 0.6667, 0.1667, 0.3737], ["C", 0.8333, 0.5, 0.3737], ["C", 0.0, 0.8333, 0.3737], ["C", 0.0, 0.3333, 0.3737], ["H", 0.1667, 0.6667, 0.3497], ["H", 0.3333, 0.0, 0.3497], ["H", 0.1667, 0.1667, 0.3497], ["H", 0.3333, 0.5, 0.3497], ["H", 0.5, 0.8333, 0.3497], ["H", 0.5, 0.3333, 0.3497], ["H", 0.6667, 0.6667, 0.3497], ["H", 0.8333, 0.0, 0.3497], ["H", 0.6667, 0.1667, 0.3497], ["H", 0.8333, 0.5, 0.3497], ["H", 0.0, 0.8333, 0.3497], ["H", 0.0, 0.3333, 0.3497], ["Si", 0.0019, 0.5143, 0.0008], ["Si", 0.1703, 0.8425, 0.9994], ["Si", 0.002, 0.0092, 0.999], ["Si", 0.1705, 0.3435, 0.9978], ["Si", 0.3348, 0.6763, 0.0005], ["Si", 0.3375, 0.173, 0.9993], ["Si", 0.5015, 0.5094, 0.0013], ["Si", 0.6668, 0.839, 0.9994], ["Si", 0.5067, 0.0074, 0.9997], ["Si", 0.6673, 0.3356, 0.9998], ["Si", 0.8309, 0.6725, 0.0008], ["Si", 0.8393, 0.1779, 0.9981], ["C", 0.1697, 0.6766, 0.0146], ["C", 0.3379, 0.0066, 0.0135], ["C", 0.1696, 0.1752, 0.0127], ["C", 0.333, 0.5069, 0.0137], ["C", 0.5018, 0.8394, 0.0142], ["C", 0.5023, 0.3399, 0.0137], ["C", 0.6673, 0.6739, 0.015], ["C", 0.8351, 0.008, 0.0129], ["C", 0.6715, 0.1724, 0.0138], ["C", 0.8314, 0.5048, 0.0143], ["C", 0.0015, 0.8403, 0.0131], ["C", 0.0044, 0.3434, 0.0126], ["Si", 0.1674, 0.6686, 0.0565], ["Si", 0.3341, 0.0009, 0.056], ["Si", 0.167, 0.1684, 0.0556], ["Si", 0.3326, 0.5007, 0.0562], ["Si", 0.5003, 0.8344, 0.0563], ["Si", 0.5004, 0.3342, 0.0561], ["Si", 0.6668, 0.668, 0.0567], ["Si", 0.8336, 0.0016, 0.0556], ["Si", 0.6677, 0.1674, 0.0561], ["Si", 0.8326, 0.5005, 0.0564], ["Si", 0.0004, 0.8347, 0.0559], ["Si", 0.0009, 0.3347, 0.0557], ["C", 0.1667, 0.5, 0.0703], ["C", 0.3333, 0.8333, 0.0703], ["C", 0.1667, 1.0, 0.0703], ["C", 0.3333, 0.3333, 0.0703], ["C", 0.5, 0.6667, 0.0703], ["C", 0.5, 0.1667, 0.0703], ["C", 0.6667, 0.5, 0.0703], ["C", 0.8333, 0.8333, 0.0703], ["C", 0.6667, 1.0, 0.0703], ["C", 0.8333, 0.3333, 0.0703], ["C", 0.0, 0.6667, 0.0703], ["C", 0.0, 0.1667, 0.0703], ["Si", 0.1667, 0.5, 0.1127], ["Si", 0.3333, 0.8333, 0.1127], ["Si", 0.1667, 1.0, 0.1127], ["Si", 0.3333, 0.3333, 0.1127], ["Si", 0.5, 0.6667, 0.1127], ["Si", 0.5, 0.1667, 0.1127], ["Si", 0.6667, 0.5, 0.1127], ["Si", 0.8333, 0.8333, 0.1127], ["Si", 0.6667, 1.0, 0.1127], ["Si", 0.8333, 0.3333, 0.1127], ["Si", 0.0, 0.6667, 0.1127], ["Si", 0.0, 0.1667, 0.1127], ["C", 0.1667, 0.6667, 0.1268], ["C", 0.3333, 0.0, 0.1268], ["C", 0.1667, 0.1667, 0.1268], ["C", 0.3333, 0.5, 0.1268], ["C", 0.5, 0.8333, 0.1268], ["C", 0.5, 0.3333, 0.1268], ["C", 0.6667, 0.6667, 0.1268], ["C", 0.8333, 0.0, 0.1268], ["C", 0.6667, 0.1667, 0.1268], ["C", 0.8333, 0.5, 0.1268], ["C", 0.0, 0.8333, 0.1268], ["C", 0.0, 0.3333, 0.1268], ["Si", 0.1667, 0.6667, 0.169], ["Si", 0.3333, 0.0, 0.169], ["Si", 0.1667, 0.1667, 0.169], ["Si", 0.3333, 0.5, 0.169], ["Si", 0.5, 0.8333, 0.169], ["Si", 0.5, 0.3333, 0.169], ["Si", 0.6667, 0.6667, 0.169], ["Si", 0.8333, 0.0, 0.169], ["Si", 0.6667, 0.1667, 0.169], ["Si", 0.8333, 0.5, 0.169], ["Si", 0.0, 0.8333, 0.169], ["Si", 0.0, 0.3333, 0.169], ["C", 1.0, 0.5, 0.183], ["C", 0.1667, 0.8333, 0.183], ["C", 0.0, 0.0, 0.183], ["C", 0.1667, 0.3333, 0.183], ["C", 0.3333, 0.6667, 0.183], ["C", 0.3333, 0.1667, 0.183], ["C", 0.5, 0.5, 0.183], ["C", 0.6667, 0.8333, 0.183], ["C", 0.5, 1.0, 0.183], ["C", 0.6667, 0.3333, 0.183], ["C", 0.8333, 0.6667, 0.183], ["C", 0.8333, 0.1667, 0.183], ["Si", 1.0, 0.5, 0.2253], ["Si", 0.1667, 0.8333, 0.2253], ["Si", 0.0, 0.0, 0.2253], ["Si", 0.1667, 0.3333, 0.2253], ["Si", 0.3333, 0.6667, 0.2253], ["Si", 0.3333, 0.1667, 0.2253], ["Si", 0.5, 0.5, 0.2253], ["Si", 0.6667, 0.8333, 0.2253], ["Si", 0.5, 1.0, 0.2253], ["Si", 0.6667, 0.3333, 0.2253], ["Si", 0.8333, 0.6667, 0.2253], ["Si", 0.8333, 0.1667, 0.2253], ["C", 0.1667, 0.6667, 0.2394], ["C", 0.3333, 0.0, 0.2394], ["C", 0.1667, 0.1667, 0.2394], ["C", 0.3333, 0.5, 0.2394], ["C", 0.5, 0.8333, 0.2394], ["C", 0.5, 0.3333, 0.2394], ["C", 0.6667, 0.6667, 0.2394], ["C", 0.8333, 0.0, 0.2394], ["C", 0.6667, 0.1667, 0.2394], ["C", 0.8333, 0.5, 0.2394], ["C", 0.0, 0.8333, 0.2394], ["C", 0.0, 0.3333, 0.2394], ["H", 0.1667, 0.6667, 0.2634], ["H", 0.3333, 0.0, 0.2634], ["H", 0.1667, 0.1667, 0.2634], ["H", 0.3333, 0.5, 0.2634], ["H", 0.5, 0.8333, 0.2634], ["H", 0.5, 0.3333, 0.2634], ["H", 0.6667, 0.6667, 0.2634], ["H", 0.8333, 0.0, 0.2634], ["H", 0.6667, 0.1667, 0.2634], ["H", 0.8333, 0.5, 0.2634], ["H", 0.0, 0.8333, 0.2634], ["H", 0.0, 0.3333, 0.2634], ["O", 0.4847, 0.1715, 0.8185], ["Y", 0.0146, 0.7098, 0.6782], ["O", 0.4616, 0.7512, 0.8277], ["O", 0.1755, 0.8472, 0.9623], ["Y", 0.1833, 0.1186, 0.6811], ["O", 0.8866, 0.2497, 0.8956], ["O", 0.1774, 0.4293, 0.896], ["O", 0.0871, 0.235, 0.7057], ["O", 0.5095, 0.0217, 0.648], ["O", 0.3136, 0.1718, 0.8734], ["O", 0.2695, 0.2193, 0.7489], ["O", 0.7565, 0.4007, 0.779], ["O", 0.4686, 0.53, 0.7942], ["O", 0.636, 0.3086, 0.8655], ["Y", 0.8635, 0.0128, 0.8017], ["O", 0.5804, 0.0276, 0.8495], ["O", 0.8304, 0.5149, 0.7043], ["O", 0.9373, 0.4515, 0.8478], ["Y", 0.0988, 0.9746, 0.8593], ["O", 0.714, 0.0322, 0.7153], ["O", 0.5513, 0.4621, 0.7319], ["Ta", 0.4583, 0.1276, 0.8643], ["O", 0.4919, 0.4965, 0.6499], ["O", 0.9949, 0.9924, 0.6518], ["Ta", 0.8651, 0.4571, 0.7416], ["O", 0.2722, 0.4944, 0.7508], ["O", 0.6975, 0.9634, 0.9014], ["O", 0.0047, 0.5428, 0.9651], ["O", 0.7549, 0.5985, 0.8203], ["O", 0.8193, 0.6716, 0.964], ["O", 0.0899, 0.1896, 0.8591], ["Y", 0.2286, 0.8421, 0.7364], ["O", 0.987, 0.3891, 0.7317], ["Y", 0.3477, 0.8586, 0.9325], ["Ta", 0.1455, 0.2926, 0.7456], ["O", 0.4225, 0.7419, 0.8917], ["O", 0.0129, 0.9306, 0.8119], ["Y", 0.6564, 0.1818, 0.6801], ["O", 0.6643, 0.8365, 0.9632], ["Ta", 0.6183, 0.6633, 0.82], ["O", 0.9982, 0.5078, 0.651], ["O", 0.4584, 0.8184, 0.7567], ["O", 0.5461, 0.5616, 0.8569], ["Y", 0.82, 0.8871, 0.9294], ["Y", 0.1821, 0.673, 0.8612], ["O", 0.8668, 0.182, 0.8318], ["Y", 0.2843, 0.5829, 0.7968], ["Y", 0.9805, 0.7185, 0.8037], ["O", 0.444, 0.979, 0.7087], ["Y", 0.3257, 0.3854, 0.8659], ["O", 0.7315, 0.8558, 0.8443], ["O", 0.403, 0.0351, 0.7633], ["O", 0.177, 0.3551, 0.9595], ["O", 0.8259, 0.6742, 0.6511], ["Y", 0.7897, 0.5501, 0.8692], ["O", 0.202, 0.7338, 0.8034], ["O", 0.8197, 0.1556, 0.6533], ["Ta", 0.5871, 0.8719, 0.8675], ["O", 0.835, 0.4718, 0.9141], ["Y", 0.0148, 0.4165, 0.9299], ["O", 0.3392, 0.1715, 0.9629], ["O", 0.7677, 0.6811, 0.9066], ["Y", 0.3662, 0.5517, 0.9306], ["O", 0.194, 0.6822, 0.7011], ["O", 0.7079, 0.7901, 0.7839], ["O", 0.519, 0.011, 0.9628], ["O", 0.3016, 0.6213, 0.6484], ["O", 0.6638, 0.0732, 0.7841], ["O", 0.6314, 0.8334, 0.6503], ["Y", 0.5539, 0.6594, 0.7466], ["O", 0.6511, 0.241, 0.7316], ["O", 0.661, 0.3228, 0.9629], ["O", 0.3352, 0.6852, 0.9634], ["O", 0.2975, 0.9289, 0.852], ["O", 0.0123, 0.2017, 0.7756], ["Y", 0.1253, 0.4526, 0.6803], ["O", 0.8502, 0.1986, 0.961], ["Y", 0.1975, 0.1668, 0.9315], ["Y", 0.4959, 0.2833, 0.762], ["O", 0.1965, 0.8336, 0.6482], ["O", 0.5011, 0.5217, 0.9649], ["O", 0.4735, 0.0608, 0.9037], ["O", 0.0497, 0.9494, 0.908], ["O", 0.6838, 0.7388, 0.7065], ["Y", 0.9882, 0.7118, 0.9305], ["O", 0.1638, 0.3147, 0.6503], ["O", 0.3402, 0.1633, 0.6493], ["O", 0.6631, 0.346, 0.6514], ["O", 0.1907, 0.4686, 0.8384], ["Y", 0.6401, 0.5307, 0.6842], ["O", 0.0049, 0.0198, 0.9621], ["O", 0.4126, 0.3926, 0.9117], ["O", 0.0082, 0.7309, 0.8559], ["Ta", 0.579, 0.0253, 0.744], ["Y", 0.3866, 0.8217, 0.6716], ["Y", 0.7994, 0.9404, 0.6814], ["O", 0.9965, 0.6503, 0.7555], ["Y", 0.4235, 0.9391, 0.8071], ["O", 0.1519, 0.6757, 0.9095], ["Y", 0.6831, 0.1699, 0.9289], ["Y", 0.731, 0.2734, 0.8195], ["O", 0.1152, 0.9114, 0.7065], ["Y", 0.6371, 0.4788, 0.9352], ["Ta", 0.0003, 0.3079, 0.8604]]}, "structure_after_r2scan": {"lattice_angstrom": [[9.228, 5.328, 0.0], [-9.228, 5.328, 0.0], [0.0, 0.0, 44.698]], "sites_fractional": [["Si", 0.9979, 0.4987, 0.6129], ["Si", 0.1734, 0.8332, 0.6123], ["Si", 0.9998, 0.9964, 0.6139], ["Si", 0.1674, 0.3269, 0.6135], ["Si", 0.3245, 0.6524, 0.6117], ["Si", 0.3358, 0.1666, 0.6135], ["Si", 0.4969, 0.4977, 0.6136], ["Si", 0.6584, 0.8311, 0.6141], ["Si", 0.5024, 0.0054, 0.6114], ["Si", 0.6648, 0.3358, 0.6136], ["Si", 0.8315, 0.667, 0.6134], ["Si", 0.8327, 0.1655, 0.6153], ["C", 0.1641, 0.663, 0.5982], ["C", 0.335, 0.0011, 0.5983], ["C", 0.1655, 0.1616, 0.5993], ["C", 0.3312, 0.4931, 0.5981], ["C", 0.493, 0.8299, 0.5997], ["C", 0.4997, 0.3333, 0.599], ["C", 0.6649, 0.6674, 0.5999], ["C", 0.8312, 0.9977, 0.6008], ["C", 0.6703, 0.1703, 0.5993], ["C", 0.8321, 0.5004, 0.5995], ["C", 0.0018, 0.8315, 0.6], ["C", 0.9996, 0.3311, 0.6004], ["Si", 0.166, 0.6659, 0.5564], ["Si", 0.3335, 0.0003, 0.5565], ["Si", 0.1665, 0.1657, 0.5571], ["Si", 0.3329, 0.4983, 0.5565], ["Si", 0.4983, 0.8323, 0.5569], ["Si", 0.4999, 0.3333, 0.557], ["Si", 0.6663, 0.6669, 0.5573], ["Si", 0.8331, 0.9997, 0.5576], ["Si", 0.6679, 0.1679, 0.5569], ["Si", 0.8329, 0.5, 0.557], ["Si", 0.0004, 0.8331, 0.5572], ["Si", 0.9996, 0.3325, 0.5574], ["C", 0.1667, 0.5, 0.5428], ["C", 0.3333, 0.8333, 0.5428], ["C", 0.1667, 1.0, 0.5428], ["C", 0.3333, 0.3333, 0.5428], ["C", 0.5, 0.6667, 0.5428], ["C", 0.5, 0.1667, 0.5428], ["C", 0.6667, 0.5, 0.5428], ["C", 0.8333, 0.8333, 0.5428], ["C", 0.6667, 1.0, 0.5428], ["C", 0.8333, 0.3333, 0.5428], ["C", 0.0, 0.6667, 0.5428], ["C", 0.0, 0.1667, 0.5428], ["Si", 0.1667, 0.5, 0.5004], ["Si", 0.3333, 0.8333, 0.5004], ["Si", 0.1667, 1.0, 0.5004], ["Si", 0.3333, 0.3333, 0.5004], ["Si", 0.5, 0.6667, 0.5004], ["Si", 0.5, 0.1667, 0.5004], ["Si", 0.6667, 0.5, 0.5004], ["Si", 0.8333, 0.8333, 0.5004], ["Si", 0.6667, 1.0, 0.5004], ["Si", 0.8333, 0.3333, 0.5004], ["Si", 0.0, 0.6667, 0.5004], ["Si", 0.0, 0.1667, 0.5004], ["C", 0.1667, 0.6667, 0.4863], ["C", 0.3333, 0.0, 0.4863], ["C", 0.1667, 0.1667, 0.4863], ["C", 0.3333, 0.5, 0.4863], ["C", 0.5, 0.8333, 0.4863], ["C", 0.5, 0.3333, 0.4863], ["C", 0.6667, 0.6667, 0.4863], ["C", 0.8333, 0.0, 0.4863], ["C", 0.6667, 0.1667, 0.4863], ["C", 0.8333, 0.5, 0.4863], ["C", 0.0, 0.8333, 0.4863], ["C", 0.0, 0.3333, 0.4863], ["Si", 0.1667, 0.6667, 0.4441], ["Si", 0.3333, 0.0, 0.4441], ["Si", 0.1667, 0.1667, 0.4441], ["Si", 0.3333, 0.5, 0.4441], ["Si", 0.5, 0.8333, 0.4441], ["Si", 0.5, 0.3333, 0.4441], ["Si", 0.6667, 0.6667, 0.4441], ["Si", 0.8333, 0.0, 0.4441], ["Si", 0.6667, 0.1667, 0.4441], ["Si", 0.8333, 0.5, 0.4441], ["Si", 0.0, 0.8333, 0.4441], ["Si", 0.0, 0.3333, 0.4441], ["C", 1.0, 0.5, 0.4301], ["C", 0.1667, 0.8333, 0.4301], ["C", 0.0, 0.0, 0.4301], ["C", 0.1667, 0.3333, 0.4301], ["C", 0.3333, 0.6667, 0.4301], ["C", 0.3333, 0.1667, 0.4301], ["C", 0.5, 0.5, 0.4301], ["C", 0.6667, 0.8333, 0.4301], ["C", 0.5, 1.0, 0.4301], ["C", 0.6667, 0.3333, 0.4301], ["C", 0.8333, 0.6667, 0.4301], ["C", 0.8333, 0.1667, 0.4301], ["Si", 1.0, 0.5, 0.3878], ["Si", 0.1667, 0.8333, 0.3878], ["Si", 0.0, 0.0, 0.3878], ["Si", 0.1667, 0.3333, 0.3878], ["Si", 0.3333, 0.6667, 0.3878], ["Si", 0.3333, 0.1667, 0.3878], ["Si", 0.5, 0.5, 0.3878], ["Si", 0.6667, 0.8333, 0.3878], ["Si", 0.5, 1.0, 0.3878], ["Si", 0.6667, 0.3333, 0.3878], ["Si", 0.8333, 0.6667, 0.3878], ["Si", 0.8333, 0.1667, 0.3878], ["C", 0.1667, 0.6667, 0.3737], ["C", 0.3333, 0.0, 0.3737], ["C", 0.1667, 0.1667, 0.3737], ["C", 0.3333, 0.5, 0.3737], ["C", 0.5, 0.8333, 0.3737], ["C", 0.5, 0.3333, 0.3737], ["C", 0.6667, 0.6667, 0.3737], ["C", 0.8333, 0.0, 0.3737], ["C", 0.6667, 0.1667, 0.3737], ["C", 0.8333, 0.5, 0.3737], ["C", 0.0, 0.8333, 0.3737], ["C", 0.0, 0.3333, 0.3737], ["H", 0.1667, 0.6667, 0.3497], ["H", 0.3333, 0.0, 0.3497], ["H", 0.1667, 0.1667, 0.3497], ["H", 0.3333, 0.5, 0.3497], ["H", 0.5, 0.8333, 0.3497], ["H", 0.5, 0.3333, 0.3497], ["H", 0.6667, 0.6667, 0.3497], ["H", 0.8333, 0.0, 0.3497], ["H", 0.6667, 0.1667, 0.3497], ["H", 0.8333, 0.5, 0.3497], ["H", 0.0, 0.8333, 0.3497], ["H", 0.0, 0.3333, 0.3497], ["Si", 0.0005, 0.5047, 0.0011], ["Si", 0.1677, 0.8342, 0.9996], ["Si", 0.9998, 0.0028, 0.9989], ["Si", 0.1683, 0.3353, 0.9986], ["Si", 0.335, 0.6689, 0.0004], ["Si", 0.335, 0.1663, 0.9993], ["Si", 0.5002, 0.5038, 0.0008], ["Si", 0.6668, 0.8346, 0.9992], ["Si", 0.5029, 0.0006, 0.0003], ["Si", 0.6645, 0.3288, 0.0008], ["Si", 0.8301, 0.6662, 0.0006], ["Si", 0.8352, 0.1699, 0.9994], ["C", 0.1686, 0.6693, 0.0144], ["C", 0.3347, 0.0004, 0.0136], ["C", 0.1676, 0.1684, 0.0128], ["C", 0.3322, 0.5006, 0.0138], ["C", 0.501, 0.834, 0.0141], ["C", 0.4997, 0.3347, 0.0137], ["C", 0.6665, 0.6687, 0.0145], ["C", 0.8342, 0.0025, 0.0133], ["C", 0.6682, 0.166, 0.0145], ["C", 0.831, 0.4995, 0.0142], ["C", 0.9999, 0.8347, 0.0129], ["C", 0.0024, 0.3361, 0.0132], ["Si", 0.1674, 0.6675, 0.0564], ["Si", 0.3334, 0.9998, 0.056], ["Si", 0.1666, 0.1671, 0.0557], ["Si", 0.3326, 0.4997, 0.0562], ["Si", 0.5002, 0.8334, 0.0562], ["Si", 0.4998, 0.3334, 0.0561], ["Si", 0.6666, 0.6671, 0.0564], ["Si", 0.8333, 0.0004, 0.0558], ["Si", 0.667, 0.1662, 0.0565], ["Si", 0.8325, 0.4997, 0.0564], ["Si", 0.9999, 0.8337, 0.0559], ["Si", 0.0006, 0.3335, 0.0559], ["C", 0.1667, 0.5, 0.0703], ["C", 0.3333, 0.8333, 0.0703], ["C", 0.1667, 1.0, 0.0703], ["C", 0.3333, 0.3333, 0.0703], ["C", 0.5, 0.6667, 0.0703], ["C", 0.5, 0.1667, 0.0703], ["C", 0.6667, 0.5, 0.0703], ["C", 0.8333, 0.8333, 0.0703], ["C", 0.6667, 1.0, 0.0703], ["C", 0.8333, 0.3333, 0.0703], ["C", 0.0, 0.6667, 0.0703], ["C", 0.0, 0.1667, 0.0703], ["Si", 0.1667, 0.5, 0.1127], ["Si", 0.3333, 0.8333, 0.1127], ["Si", 0.1667, 1.0, 0.1127], ["Si", 0.3333, 0.3333, 0.1127], ["Si", 0.5, 0.6667, 0.1127], ["Si", 0.5, 0.1667, 0.1127], ["Si", 0.6667, 0.5, 0.1127], ["Si", 0.8333, 0.8333, 0.1127], ["Si", 0.6667, 1.0, 0.1127], ["Si", 0.8333, 0.3333, 0.1127], ["Si", 0.0, 0.6667, 0.1127], ["Si", 0.0, 0.1667, 0.1127], ["C", 0.1667, 0.6667, 0.1268], ["C", 0.3333, 0.0, 0.1268], ["C", 0.1667, 0.1667, 0.1268], ["C", 0.3333, 0.5, 0.1268], ["C", 0.5, 0.8333, 0.1268], ["C", 0.5, 0.3333, 0.1268], ["C", 0.6667, 0.6667, 0.1268], ["C", 0.8333, 0.0, 0.1268], ["C", 0.6667, 0.1667, 0.1268], ["C", 0.8333, 0.5, 0.1268], ["C", 0.0, 0.8333, 0.1268], ["C", 0.0, 0.3333, 0.1268], ["Si", 0.1667, 0.6667, 0.169], ["Si", 0.3333, 0.0, 0.169], ["Si", 0.1667, 0.1667, 0.169], ["Si", 0.3333, 0.5, 0.169], ["Si", 0.5, 0.8333, 0.169], ["Si", 0.5, 0.3333, 0.169], ["Si", 0.6667, 0.6667, 0.169], ["Si", 0.8333, 0.0, 0.169], ["Si", 0.6667, 0.1667, 0.169], ["Si", 0.8333, 0.5, 0.169], ["Si", 0.0, 0.8333, 0.169], ["Si", 0.0, 0.3333, 0.169], ["C", 1.0, 0.5, 0.183], ["C", 0.1667, 0.8333, 0.183], ["C", 0.0, 0.0, 0.183], ["C", 0.1667, 0.3333, 0.183], ["C", 0.3333, 0.6667, 0.183], ["C", 0.3333, 0.1667, 0.183], ["C", 0.5, 0.5, 0.183], ["C", 0.6667, 0.8333, 0.183], ["C", 0.5, 1.0, 0.183], ["C", 0.6667, 0.3333, 0.183], ["C", 0.8333, 0.6667, 0.183], ["C", 0.8333, 0.1667, 0.183], ["Si", 1.0, 0.5, 0.2253], ["Si", 0.1667, 0.8333, 0.2253], ["Si", 0.0, 0.0, 0.2253], ["Si", 0.1667, 0.3333, 0.2253], ["Si", 0.3333, 0.6667, 0.2253], ["Si", 0.3333, 0.1667, 0.2253], ["Si", 0.5, 0.5, 0.2253], ["Si", 0.6667, 0.8333, 0.2253], ["Si", 0.5, 1.0, 0.2253], ["Si", 0.6667, 0.3333, 0.2253], ["Si", 0.8333, 0.6667, 0.2253], ["Si", 0.8333, 0.1667, 0.2253], ["C", 0.1667, 0.6667, 0.2394], ["C", 0.3333, 0.0, 0.2394], ["C", 0.1667, 0.1667, 0.2394], ["C", 0.3333, 0.5, 0.2394], ["C", 0.5, 0.8333, 0.2394], ["C", 0.5, 0.3333, 0.2394], ["C", 0.6667, 0.6667, 0.2394], ["C", 0.8333, 0.0, 0.2394], ["C", 0.6667, 0.1667, 0.2394], ["C", 0.8333, 0.5, 0.2394], ["C", 0.0, 0.8333, 0.2394], ["C", 0.0, 0.3333, 0.2394], ["H", 0.1667, 0.6667, 0.2634], ["H", 0.3333, 0.0, 0.2634], ["H", 0.1667, 0.1667, 0.2634], ["H", 0.3333, 0.5, 0.2634], ["H", 0.5, 0.8333, 0.2634], ["H", 0.5, 0.3333, 0.2634], ["H", 0.6667, 0.6667, 0.2634], ["H", 0.8333, 0.0, 0.2634], ["H", 0.6667, 0.1667, 0.2634], ["H", 0.8333, 0.5, 0.2634], ["H", 0.0, 0.8333, 0.2634], ["H", 0.0, 0.3333, 0.2634], ["O", 0.5058, 0.1045, 0.8186], ["Y", 0.0131, 0.6914, 0.6784], ["O", 0.4664, 0.6785, 0.8167], ["O", 0.1692, 0.8288, 0.9625], ["Y", 0.1853, 0.091, 0.6826], ["O", 0.8734, 0.184, 0.9], ["O", 0.1583, 0.384, 0.8963], ["O", 0.0365, 0.1647, 0.7036], ["O", 0.514, 0.0228, 0.6482], ["O", 0.3315, 0.1304, 0.8663], ["O", 0.259, 0.1845, 0.735], ["O", 0.8394, 0.3911, 0.7844], ["O", 0.4679, 0.4415, 0.7914], ["O", 0.6456, 0.2483, 0.8646], ["Y", 0.8691, 0.9523, 0.8006], ["O", 0.565, 0.934, 0.8487], ["O", 0.8314, 0.4818, 0.7045], ["O", 0.9431, 0.3913, 0.8525], ["Y", 0.1048, 0.9169, 0.8599], ["O", 0.7048, 0.0274, 0.7126], ["O", 0.5448, 0.4404, 0.7272], ["Ta", 0.4649, 0.0665, 0.8617], ["O", 0.4955, 0.499, 0.6497], ["O", 0.9983, 0.9885, 0.6512], ["Ta", 0.8781, 0.4288, 0.742], ["O", 0.2674, 0.4455, 0.7484], ["O", 0.6911, 0.868, 0.8968], ["O", 0.0016, 0.5184, 0.965], ["O", 0.7498, 0.5332, 0.8217], ["O", 0.8202, 0.6614, 0.9634], ["O", 0.093, 0.1309, 0.8709], ["Y", 0.2265, 0.827, 0.736], ["O", 0.9987, 0.361, 0.7296], ["Y", 0.3398, 0.8376, 0.9343], ["Ta", 0.1227, 0.2488, 0.7405], ["O", 0.4025, 0.6689, 0.8863], ["O", 0.0181, 0.8722, 0.8119], ["Y", 0.6632, 0.1831, 0.6798], ["O", 0.6709, 0.8337, 0.963], ["Ta", 0.6155, 0.5987, 0.8153], ["O", 0.0007, 0.5036, 0.6501], ["O", 0.4638, 0.8001, 0.7509], ["O", 0.5395, 0.5414, 0.8558], ["Y", 0.8206, 0.8439, 0.9311], ["Y", 0.1764, 0.6068, 0.8634], ["O", 0.8791, 0.1199, 0.8335], ["Y", 0.2663, 0.499, 0.7972], ["Y", 0.9796, 0.6489, 0.8043], ["O", 0.4415, 0.9863, 0.7087], ["Y", 0.3286, 0.3377, 0.8664], ["O", 0.7368, 0.7946, 0.8375], ["O", 0.4025, 0.007, 0.7649], ["O", 0.1718, 0.34, 0.9603], ["O", 0.8322, 0.6681, 0.6506], ["Y", 0.7933, 0.4896, 0.8701], ["O", 0.1986, 0.6589, 0.8059], ["O", 0.8243, 0.1607, 0.6528], ["Ta", 0.5822, 0.778, 0.8642], ["O", 0.8177, 0.4119, 0.9161], ["Y", 0.0028, 0.3705, 0.9326], ["O", 0.3339, 0.1606, 0.9628], ["O", 0.7718, 0.6331, 0.9054], ["Y", 0.3486, 0.5217, 0.9301], ["O", 0.2007, 0.6722, 0.7008], ["O", 0.7098, 0.7273, 0.7804], ["O", 0.5096, 0.9995, 0.9635], ["O", 0.3039, 0.624, 0.6481], ["O", 0.6739, 0.0297, 0.7822], ["O", 0.638, 0.8366, 0.6507], ["Y", 0.5543, 0.6408, 0.7428], ["O", 0.6625, 0.2395, 0.7382], ["O", 0.6533, 0.31, 0.9642], ["O", 0.3397, 0.6707, 0.9633], ["O", 0.2936, 0.8709, 0.8512], ["O", 0.0253, 0.157, 0.7748], ["Y", 0.1273, 0.4484, 0.6782], ["O", 0.8405, 0.1841, 0.9625], ["Y", 0.1832, 0.1289, 0.9306], ["Y", 0.47, 0.2655, 0.7574], ["O", 0.1948, 0.8323, 0.649], ["O", 0.4991, 0.5124, 0.964], ["O", 0.4787, 0.0154, 0.903], ["O", 0.0609, 0.9003, 0.9097], ["O", 0.6946, 0.7313, 0.7059], ["Y", 0.9851, 0.6682, 0.9308], ["O", 0.1679, 0.3159, 0.65], ["O", 0.3418, 0.1642, 0.6497], ["O", 0.6649, 0.3442, 0.6507], ["O", 0.1863, 0.392, 0.8388], ["Y", 0.6464, 0.5204, 0.6814], ["O", 0.0004, 0.0086, 0.9618], ["O", 0.4028, 0.3594, 0.912], ["O", 0.0068, 0.6714, 0.8571], ["Ta", 0.5762, 0.0106, 0.7439], ["Y", 0.3943, 0.8232, 0.6717], ["Y", 0.8113, 0.9446, 0.6817], ["O", 0.0046, 0.6289, 0.7534], ["Y", 0.4246, 0.8715, 0.8055], ["O", 0.1551, 0.6341, 0.912], ["Y", 0.6736, 0.1579, 0.9303], ["Y", 0.7467, 0.2166, 0.8183], ["O", 0.1051, 0.8848, 0.7071], ["Y", 0.6248, 0.4543, 0.9355], ["Ta", 0.9939, 0.2408, 0.8659]]}, "definitions": "The barrier for holes is the channel's valence edge less the insulator's, and that for electrons is the insulator's conduction edge less the channel's. By our own rule, the glass's valence edge passes over one filled level for every 20 anions, which in oxides usually puts it 0.2 to 0.7 eV under the highest, and with nitrogen can put it further. Its conduction edge passes over up to as many empty levels that are spread over fewer than ten atoms.", "run_times": ["r²SCAN and HSE06 on the channel's crystal (8 atoms): 8 s on 16 vCPUs (Intel Xeon).", "melt, quench and vibrations of the glass with PET-MAD, 6 runs (97 atoms): 1,615 to 3,636 s each on 4 vCPUs (AMD EPYC).", "r²SCAN relaxation of the glass in the DFT code, 6 runs (97 atoms): 122 to 611 s each on 16 vCPUs (AMD EPYC, Intel Xeon).", "levels of the glass in the DFT code, once with HSE06 and twice with dielectric-dependent PBE0, 6 runs (97 atoms): 213 to 469 s each on 16 vCPUs (AMD EPYC, Intel Xeon).", "melt and quench of the insulator on the channel with PET-MAD, 10 runs (272 atoms): 866 to 3,555 s each on 16 vCPUs (AMD EPYC).", "r²SCAN relaxation of the stack in the DFT code, 10 runs (368 atoms): 270 to 540 s each on 16 vCPUs (Intel Xeon)."]}